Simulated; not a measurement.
{"formula": "Ag2V2O7", "space_group": "C2/c", "property": "electric field gradients and quadrupole couplings", "method": {"name": "r²SCAN", "program": "dft", "known_error": "In our tests on 74 crystals, none a known magnet or with a U, 83 quadrupole couplings lay typically 10% from the measured ones, but small ones can be far off, and in four salts with nearly degenerate d orbitals Fe's Mössbauer splittings were mostly 1.6 to 3 times too large."}, "notes": ["The gradients are for atoms at rest. Vzz is the tensor's principal value of largest size. A coupling is the size of eQVzz/h, for the isotope's tabulated quadrupole moment Q (Stone, IAEA, INDC(NDS)-0833, 2021). A site's number counts its element's sites in the structure's order.", "The gradients are those of the magnetic state, whose order, uneven filling of the orbitals or slight distortion can give a site a gradient or an asymmetry that the structure's symmetry forbids. Where it makes a site's atoms differ, the largest is given. An NQR line leaves out the hyperfine field of that order, which would split it.", "The remaining notes are on the crystal's structure and ground state.", "r²SCAN can choose the wrong magnetic order, or give one to a crystal that really has none."], "caution": "Some of these results are doubtful; see the notes after them.", "values": {"sites": {"Ag": {"Vzz_1e21_V_per_m2": -5.18, "asymmetry": 0.78}, "V": {"Vzz_1e21_V_per_m2": 2.62, "asymmetry": 0.59, "Vzz_axis": "towards a neighbouring O", "isotope": "51V", "quadrupole_coupling_size_MHz": 3.29, "highest_NQR_line_MHz": 0.679}, "O1": {"Vzz_1e21_V_per_m2": 3.4, "asymmetry": 0.09, "isotope": "17O", "quadrupole_coupling_size_MHz": 2.1, "highest_NQR_line_MHz": 0.63}, "O2": {"Vzz_1e21_V_per_m2": 6.52, "asymmetry": 0.83, "isotope": "17O", "quadrupole_coupling_size_MHz": 4.04, "highest_NQR_line_MHz": 1.1}, "O3": {"Vzz_1e21_V_per_m2": 5.47, "asymmetry": 0.7, "isotope": "17O", "quadrupole_coupling_size_MHz": 3.39, "highest_NQR_line_MHz": 0.942}, "O4": {"Vzz_1e21_V_per_m2": -6.84, "asymmetry": 0.83, "isotope": "17O", "quadrupole_coupling_size_MHz": 4.24, "highest_NQR_line_MHz": 1.15}}}, "structure": {"cell": {"a": 8.242, "b": 8.695, "c": 10.373, "beta": 113.68}, "sites": [["Ag", "8f", 0.2042, 0.0612, 0.4887], ["V", "8f", 0.214, 0.2753, 0.7827], ["O", "4e", 0, 0.65, 0.25], ["O", "8f", 0.1344, 0.1038, 0.1061], ["O", "8f", 0.2345, 0.1014, 0.8523], ["O", "8f", 0.2409, 0.2558, 0.6241]], "relaxed_in": "r²SCAN", "starting_structure": "a guess, made by putting other elements into another crystal's structure, and relaxing or resizing it with learned potentials"}, "ground_state": {"method": "r²SCAN", "program": "dft", "energy_above_hull_meV_per_atom": 53, "magnetic_order": "antiferromagnetic"}, "notes_on_the_results": {"notes": ["By Löwdin's projections, V's d orbitals hold 3.26 electrons, and dxy + dx²−y² − (dxz + dyz)/2 − dz² is +0.12, with z along the axis of Vzz. These counts move charge from anions to cations, so they compare only between sites with like neighbours, and to about 0.03 electron. A positive imbalance makes Vzz more positive, but uneven p orbitals, which aren't counted, often outweigh it.", "Where the asymmetry is near 1, Vzz's sign and axis say little.", "The remaining notes are on the crystal's structure and ground state.", "Without a U, the gap in r²SCAN of a compound with moments on an open d shell can be several times too narrow."]}, "run_times": {"this_property": ["r²SCAN single point with electric field gradients (22 atoms, 120 k-points, spin-polarised): 95 s on 16 vCPUs (Intel Xeon).", "r²SCAN single point (22 atoms, 120 k-points, spin-polarised): 60 s on 16 vCPUs (AMD EPYC).", "Together these used 41 vCPU-minutes."]}}